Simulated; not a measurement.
{"formula": "Li3TaO4", "space_group": "P2/c", "property": "elastic stiffness", "method": {"name": "r²SCAN, from the stresses under strains of about 1% with the atoms relaxed, at 0 K", "program": "dft", "known_error": "In our tests of r²SCAN on semiconductors and insulators without moments, the bulk modulus was typically 6% from the measured one (167 crystals), and the shear modulus 4%, mostly too high (57)."}, "notes": ["The constants are the independent ones, in Voigt's notation, with x along a and y in the plane of a and b.", "The first three moduli are a polycrystal's, as Hill's means of Reuss's and Voigt's bounds, and they give the sound speeds and the Debye temperature. The hydrostatic bulk modulus is a single crystal's, in the limit of zero pressure. The minimum conductivity is Cahill's estimate of what vibrations alone would carry in the same solid fully disordered, at high temperature, and isn't the crystal's.", "An elastically stable crystal can still have unstable vibrations.", "The values leave out spin–orbit coupling.", "The remaining notes are on the crystal's structure and ground state.", "In a wide-gap oxide of Ti, V, Nb, Ta, Mo or W, the gap in r²SCAN is typically 0 to 15% below the measured edge of absorption, by our tests."], "structure": {"cell": {"a": 6.007, "b": 5.983, "c": 12.771, "beta": 103.52}, "sites": [["Li", "2e", 0, 0.109, 0.25], ["Li", "2e", 0, 0.6668, 0.25], ["Li", "2f", 0.5, 0.6199, 0.25], ["Li", "4g", 0.1249, 0.1253, 0.5828], ["Li", "4g", 0.1739, 0.3767, 0.0915], ["Li", "4g", 0.3248, 0.125, 0.9245], ["Ta", "2f", 0.5, 0.0903, 0.25], ["Ta", "4g", 0.3008, 0.3773, 0.4164], ["O", "4g", 0.0928, 0.386, 0.9119], ["O", "4g", 0.0964, 0.1393, 0.4207], ["O", "4g", 0.2595, 0.1136, 0.7451], ["O", "4g", 0.2711, 0.3612, 0.2583], ["O", "4g", 0.4291, 0.3878, 0.5746], ["O", "4g", 0.4352, 0.1413, 0.0919]], "relaxed_in": "r²SCAN", "starting_structure": "a calculated one from the Materials Project"}, "values": {"bulk_modulus_GPa": 101, "shear_modulus_GPa": 64.0, "young_modulus_GPa": 158, "poisson_ratio": 0.24, "elastically_stable": true, "elastic_constants_GPa": {"C11": 199, "C12": 20.4, "C13": 77.9, "C22": 200, "C23": 77.5, "C33": 160, "C44": 96.4, "C55": 94.3, "C66": 34.6, "C15": -3.0, "C25": -2.6, "C35": -5.5, "C46": -0.7}, "density_g_per_cm3": 5.93, "hydrostatic_bulk_modulus_GPa": 101, "bulk_modulus_bounds_GPa": [101, 101], "shear_modulus_bounds_GPa": [57.3, 70.6], "universal_anisotropy_index": 1.2, "bulk_over_shear_modulus": 1.58, "young_moduli_along_x_y_z_GPa": [159, 161, 105], "linear_compressibilities_along_x_y_z_per_TPa": [3.57, 3.55, 2.81], "longitudinal_sound_speed_km_per_s": 5.6, "transverse_sound_speed_km_per_s": 3.28, "mean_sound_speed_km_per_s": 3.64, "debye_temperature_K": 515, "minimum_lattice_thermal_conductivity_W_per_m_K": 1.5}, "ground_state": {"method": "r²SCAN", "program": "dft", "energy_above_hull_meV_per_atom": 0, "magnetic_order": "none"}, "run_times": {"this_property": ["r²SCAN relaxation in a fixed cell for the elastic constants, 9 runs (48 atoms, 48 k-points): from 20 s (4 steps) to 47 s (6 steps) on 16 vCPUs (AMD EPYC), summing to 5.3 min."]}}